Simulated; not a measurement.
{"material": "amorphous Si₀.₇Nb₀.₃O₁.₈₄N₀.₂ on 4H-SiC", "family": "amorphous insulators on GaN and silicon carbide", "design": {"channel": "4H-SiC", "host": "Si", "guest": "Nb", "share": 0.3, "nitrogen": 0.1}, "what": "one periodic stack of amorphous Si₀.₇Nb₀.₃O₁.₈₄N₀.₂ and 4H-SiC(0001), with two interfaces", "formula": "Nb10C120H24N8O73Si144", "method": "Quenched from the melt with the learned potential PET-MAD, and partly relaxed in r²SCAN with the channel's inner planes held. The barriers use this stack's line-up, HSE06 edges for the channel, and dielectric-dependent PBE0 edges for the vibrating glass. The channel is two mirrored halves, whose backs are capped with hydrogen and face each other across a gap.", "check_against_measurements": {"summary": "Barriers for holes were compared with 18 photoemission values from three groups, mostly of simple oxides on GaN. A change of insulator within one group's values was 0.63 eV off, against 1.03 eV for predicting no change, but among the metal oxides alone it was hardly better than predicting no change. Barriers for electrons failed the same check (1.6 eV off, no better than no change), and oxynitrides, the interface's own dipole and the other properties are unchecked.", "properties": {"barrier for holes": {"bar": "missed, with an error in a change of 0.63 eV, where 0.5 was allowed and predicting no change gives 1.03", "least_change_taken_as_resolved": "0.65 eV"}}, "failed": {"barrier for electrons": "an error in a change of 1.63 eV, against a bar of 0.50 and 1.60 for predicting no change"}}, "known_limit": "Against 12 measured cases on GaN and SiC, ten of this method's conduction edges were within about 0.8 eV, as often high as low. MgO's was about 3 eV too low, and that of an oxide of Al and Ti 1.5 eV too high. So a change in the barrier for electrons between insulators was no better than predicting none.", "caveats": ["By our own rule, a cell is partly crystallised if its cations' strongest Bragg peak is over half a perfect crystal's. Glassy ones have 0.15 to 0.4 of it, and some lie between.", "The hybrid's gaps of these glasses can miss those of real films by about 2 eV either way. Silica's is 9.9 eV against a measured 8.9 (Afanas'ev and Stesmans, 2000), and MgO's barriers on GaN are 2.3 eV for holes and 0.1 for electrons, against a measured 1.2 and 2.8 (Supardan and colleagues, 2019)."], "against_photoemission": "This very pair wasn't compared. In the check's SiO₂ on 4H-SiC, the insulator's conduction edge over the channel's valence edge is 0.13 eV above one group's measured value, and the barrier for holes is 0.88 eV above one group's measured value. Nitrogen moves the valence edge, and this design may miss by another amount.", "quench_ps": 13.8, "partly_crystallised": false, "strongest_bragg_peak_of_the_cations": 0.231, "barriers_ev": {"electrons": 1.024, "holes": 1.755}, "r2scan_gap_at_one_k_point_ev": 2.222, "largest_force_left_ev_angstrom": 0.485, "structure_from_learned_potential": {"lattice_angstrom": [[9.228, 5.328, 0.0], [-9.228, 5.328, 0.0], [0.0, 0.0, 47.134]], "sites_fractional": [["Si", 0.0043, 0.5066, 0.5785], ["Si", 0.1734, 0.8399, 0.5834], ["Si", 0.9978, 0.9997, 0.5802], ["Si", 0.1575, 0.3339, 0.5824], ["Si", 0.3419, 0.6702, 0.5837], ["Si", 0.3285, 0.171, 0.5801], ["Si", 0.5011, 0.4958, 0.5815], ["Si", 0.6665, 0.8366, 0.5817], ["Si", 0.5027, 0.0131, 0.582], ["Si", 0.6759, 0.3371, 0.5805], ["Si", 0.8393, 0.6661, 0.5824], ["Si", 0.835, 0.1696, 0.5803], ["C", 0.1762, 0.674, 0.5691], ["C", 0.3338, 0.0054, 0.5685], ["C", 0.1622, 0.1699, 0.5676], ["C", 0.3329, 0.4992, 0.5698], ["C", 0.5008, 0.8403, 0.5694], ["C", 0.5037, 0.3325, 0.5679], ["C", 0.6686, 0.6675, 0.5698], ["C", 0.8317, 0.0006, 0.5677], ["C", 0.6696, 0.1695, 0.5673], ["C", 0.8355, 0.5027, 0.5667], ["C", 0.0038, 0.8342, 0.5688], ["C", 0.9988, 0.3365, 0.5667], ["Si", 0.1694, 0.6688, 0.5285], ["Si", 0.3331, 0.0004, 0.5282], ["Si", 0.1657, 0.1675, 0.5278], ["Si", 0.3328, 0.4998, 0.5287], ["Si", 0.4997, 0.8347, 0.5286], ["Si", 0.5009, 0.3331, 0.5278], ["Si", 0.6671, 0.6667, 0.5287], ["Si", 0.8326, 0.9998, 0.5278], ["Si", 0.667, 0.1669, 0.5276], ["Si", 0.8331, 0.5003, 0.5273], ["Si", 0.0009, 0.8331, 0.5284], ["Si", 0.9999, 0.3335, 0.5274], ["C", 0.1667, 0.5, 0.5148], ["C", 0.3333, 0.8333, 0.5148], ["C", 0.1667, 1.0, 0.5148], ["C", 0.3333, 0.3333, 0.5148], ["C", 0.5, 0.6667, 0.5148], ["C", 0.5, 0.1667, 0.5148], ["C", 0.6667, 0.5, 0.5148], ["C", 0.8333, 0.8333, 0.5148], ["C", 0.6667, 1.0, 0.5148], ["C", 0.8333, 0.3333, 0.5148], ["C", 0.0, 0.6667, 0.5148], ["C", 0.0, 0.1667, 0.5148], ["Si", 0.1667, 0.5, 0.4746], ["Si", 0.3333, 0.8333, 0.4746], ["Si", 0.1667, 1.0, 0.4746], ["Si", 0.3333, 0.3333, 0.4746], ["Si", 0.5, 0.6667, 0.4746], ["Si", 0.5, 0.1667, 0.4746], ["Si", 0.6667, 0.5, 0.4746], ["Si", 0.8333, 0.8333, 0.4746], ["Si", 0.6667, 1.0, 0.4746], ["Si", 0.8333, 0.3333, 0.4746], ["Si", 0.0, 0.6667, 0.4746], ["Si", 0.0, 0.1667, 0.4746], ["C", 0.1667, 0.6667, 0.4612], ["C", 0.3333, 0.0, 0.4612], ["C", 0.1667, 0.1667, 0.4612], ["C", 0.3333, 0.5, 0.4612], ["C", 0.5, 0.8333, 0.4612], ["C", 0.5, 0.3333, 0.4612], ["C", 0.6667, 0.6667, 0.4612], ["C", 0.8333, 0.0, 0.4612], ["C", 0.6667, 0.1667, 0.4612], ["C", 0.8333, 0.5, 0.4612], ["C", 0.0, 0.8333, 0.4612], ["C", 0.0, 0.3333, 0.4612], ["Si", 0.1667, 0.6667, 0.4211], ["Si", 0.3333, 0.0, 0.4211], ["Si", 0.1667, 0.1667, 0.4211], ["Si", 0.3333, 0.5, 0.4211], ["Si", 0.5, 0.8333, 0.4211], ["Si", 0.5, 0.3333, 0.4211], ["Si", 0.6667, 0.6667, 0.4211], ["Si", 0.8333, 0.0, 0.4211], ["Si", 0.6667, 0.1667, 0.4211], ["Si", 0.8333, 0.5, 0.4211], ["Si", 0.0, 0.8333, 0.4211], ["Si", 0.0, 0.3333, 0.4211], ["C", 1.0, 0.5, 0.4079], ["C", 0.1667, 0.8333, 0.4079], ["C", 0.0, 0.0, 0.4079], ["C", 0.1667, 0.3333, 0.4079], ["C", 0.3333, 0.6667, 0.4079], ["C", 0.3333, 0.1667, 0.4079], ["C", 0.5, 0.5, 0.4079], ["C", 0.6667, 0.8333, 0.4079], ["C", 0.5, 1.0, 0.4079], ["C", 0.6667, 0.3333, 0.4079], ["C", 0.8333, 0.6667, 0.4079], ["C", 0.8333, 0.1667, 0.4079], ["Si", 1.0, 0.5, 0.3677], ["Si", 0.1667, 0.8333, 0.3677], ["Si", 0.0, 0.0, 0.3677], ["Si", 0.1667, 0.3333, 0.3677], ["Si", 0.3333, 0.6667, 0.3677], ["Si", 0.3333, 0.1667, 0.3677], ["Si", 0.5, 0.5, 0.3677], ["Si", 0.6667, 0.8333, 0.3677], ["Si", 0.5, 1.0, 0.3677], ["Si", 0.6667, 0.3333, 0.3677], ["Si", 0.8333, 0.6667, 0.3677], ["Si", 0.8333, 0.1667, 0.3677], ["C", 0.1667, 0.6667, 0.3544], ["C", 0.3333, 0.0, 0.3544], ["C", 0.1667, 0.1667, 0.3544], ["C", 0.3333, 0.5, 0.3544], ["C", 0.5, 0.8333, 0.3544], ["C", 0.5, 0.3333, 0.3544], ["C", 0.6667, 0.6667, 0.3544], ["C", 0.8333, 0.0, 0.3544], ["C", 0.6667, 0.1667, 0.3544], ["C", 0.8333, 0.5, 0.3544], ["C", 0.0, 0.8333, 0.3544], ["C", 0.0, 0.3333, 0.3544], ["H", 0.1667, 0.6667, 0.3317], ["H", 0.3333, 0.0, 0.3317], ["H", 0.1667, 0.1667, 0.3317], ["H", 0.3333, 0.5, 0.3317], ["H", 0.5, 0.8333, 0.3317], ["H", 0.5, 0.3333, 0.3317], ["H", 0.6667, 0.6667, 0.3317], ["H", 0.8333, 0.0, 0.3317], ["H", 0.6667, 0.1667, 0.3317], ["H", 0.8333, 0.5, 0.3317], ["H", 0.0, 0.8333, 0.3317], ["H", 0.0, 0.3333, 0.3317], ["Si", 0.0002, 0.4986, 0.0014], ["Si", 0.1598, 0.8275, 0.0005], ["Si", 0.0059, 0.0047, 0.0019], ["Si", 0.1659, 0.3335, 0.0004], ["Si", 0.3297, 0.6646, 0.002], ["Si", 0.3403, 0.1781, 0.9988], ["Si", 0.5037, 0.5095, 0.9993], ["Si", 0.6673, 0.8348, 0.9993], ["Si", 0.4909, 0.9938, 0.9988], ["Si", 0.665, 0.3321, 0.0], ["Si", 0.8378, 0.6778, 0.0008], ["Si", 0.8296, 0.1618, 0.0002], ["C", 0.165, 0.666, 0.015], ["C", 0.3293, 0.0018, 0.0116], ["C", 0.1725, 0.1721, 0.0136], ["C", 0.3339, 0.4997, 0.0137], ["C", 0.4988, 0.8329, 0.0129], ["C", 0.5039, 0.341, 0.0131], ["C", 0.6684, 0.671, 0.0134], ["C", 0.8338, 0.9991, 0.0135], ["C", 0.6624, 0.1627, 0.0125], ["C", 0.8334, 0.5028, 0.0118], ["C", 0.0026, 0.8376, 0.015], ["C", 0.9962, 0.3296, 0.0137], ["Si", 0.1664, 0.6666, 0.0542], ["Si", 0.3325, 0.0006, 0.0528], ["Si", 0.1684, 0.1681, 0.0536], ["Si", 0.3336, 0.4995, 0.0536], ["Si", 0.5, 0.8336, 0.0533], ["Si", 0.5004, 0.335, 0.0533], ["Si", 0.6668, 0.6675, 0.0535], ["Si", 0.8331, 0.9995, 0.0535], ["Si", 0.6656, 0.1655, 0.0531], ["Si", 0.8331, 0.5005, 0.0531], ["Si", 0.0006, 0.8341, 0.0542], ["Si", 0.9992, 0.3323, 0.0537], ["C", 0.1667, 0.5, 0.0667], ["C", 0.3333, 0.8333, 0.0667], ["C", 0.1667, 1.0, 0.0667], ["C", 0.3333, 0.3333, 0.0667], ["C", 0.5, 0.6667, 0.0667], ["C", 0.5, 0.1667, 0.0667], ["C", 0.6667, 0.5, 0.0667], ["C", 0.8333, 0.8333, 0.0667], ["C", 0.6667, 1.0, 0.0667], ["C", 0.8333, 0.3333, 0.0667], ["C", 0.0, 0.6667, 0.0667], ["C", 0.0, 0.1667, 0.0667], ["Si", 0.1667, 0.5, 0.1068], ["Si", 0.3333, 0.8333, 0.1068], ["Si", 0.1667, 1.0, 0.1068], ["Si", 0.3333, 0.3333, 0.1068], ["Si", 0.5, 0.6667, 0.1068], ["Si", 0.5, 0.1667, 0.1068], ["Si", 0.6667, 0.5, 0.1068], ["Si", 0.8333, 0.8333, 0.1068], ["Si", 0.6667, 1.0, 0.1068], ["Si", 0.8333, 0.3333, 0.1068], ["Si", 0.0, 0.6667, 0.1068], ["Si", 0.0, 0.1667, 0.1068], ["C", 0.1667, 0.6667, 0.1202], ["C", 0.3333, 0.0, 0.1202], ["C", 0.1667, 0.1667, 0.1202], ["C", 0.3333, 0.5, 0.1202], ["C", 0.5, 0.8333, 0.1202], ["C", 0.5, 0.3333, 0.1202], ["C", 0.6667, 0.6667, 0.1202], ["C", 0.8333, 0.0, 0.1202], ["C", 0.6667, 0.1667, 0.1202], ["C", 0.8333, 0.5, 0.1202], ["C", 0.0, 0.8333, 0.1202], ["C", 0.0, 0.3333, 0.1202], ["Si", 0.1667, 0.6667, 0.1603], ["Si", 0.3333, 0.0, 0.1603], ["Si", 0.1667, 0.1667, 0.1603], ["Si", 0.3333, 0.5, 0.1603], ["Si", 0.5, 0.8333, 0.1603], ["Si", 0.5, 0.3333, 0.1603], ["Si", 0.6667, 0.6667, 0.1603], ["Si", 0.8333, 0.0, 0.1603], ["Si", 0.6667, 0.1667, 0.1603], ["Si", 0.8333, 0.5, 0.1603], ["Si", 0.0, 0.8333, 0.1603], ["Si", 0.0, 0.3333, 0.1603], ["C", 1.0, 0.5, 0.1735], ["C", 0.1667, 0.8333, 0.1735], ["C", 0.0, 0.0, 0.1735], ["C", 0.1667, 0.3333, 0.1735], ["C", 0.3333, 0.6667, 0.1735], ["C", 0.3333, 0.1667, 0.1735], ["C", 0.5, 0.5, 0.1735], ["C", 0.6667, 0.8333, 0.1735], ["C", 0.5, 1.0, 0.1735], ["C", 0.6667, 0.3333, 0.1735], ["C", 0.8333, 0.6667, 0.1735], ["C", 0.8333, 0.1667, 0.1735], ["Si", 1.0, 0.5, 0.2137], ["Si", 0.1667, 0.8333, 0.2137], ["Si", 0.0, 0.0, 0.2137], ["Si", 0.1667, 0.3333, 0.2137], ["Si", 0.3333, 0.6667, 0.2137], ["Si", 0.3333, 0.1667, 0.2137], ["Si", 0.5, 0.5, 0.2137], ["Si", 0.6667, 0.8333, 0.2137], ["Si", 0.5, 1.0, 0.2137], ["Si", 0.6667, 0.3333, 0.2137], ["Si", 0.8333, 0.6667, 0.2137], ["Si", 0.8333, 0.1667, 0.2137], ["C", 0.1667, 0.6667, 0.2271], ["C", 0.3333, 0.0, 0.2271], ["C", 0.1667, 0.1667, 0.2271], ["C", 0.3333, 0.5, 0.2271], ["C", 0.5, 0.8333, 0.2271], ["C", 0.5, 0.3333, 0.2271], ["C", 0.6667, 0.6667, 0.2271], ["C", 0.8333, 0.0, 0.2271], ["C", 0.6667, 0.1667, 0.2271], ["C", 0.8333, 0.5, 0.2271], ["C", 0.0, 0.8333, 0.2271], ["C", 0.0, 0.3333, 0.2271], ["H", 0.1667, 0.6667, 0.2498], ["H", 0.3333, 0.0, 0.2498], ["H", 0.1667, 0.1667, 0.2498], ["H", 0.3333, 0.5, 0.2498], ["H", 0.5, 0.8333, 0.2498], ["H", 0.5, 0.3333, 0.2498], ["H", 0.6667, 0.6667, 0.2498], ["H", 0.8333, 0.0, 0.2498], ["H", 0.6667, 0.1667, 0.2498], ["H", 0.8333, 0.5, 0.2498], ["H", 0.0, 0.8333, 0.2498], ["H", 0.0, 0.3333, 0.2498], ["O", 0.9846, 0.0618, 0.8699], ["O", 0.6987, 0.3355, 0.6162], ["O", 0.7261, 0.5259, 0.7513], ["Si", 0.1115, 0.1565, 0.728], ["Nb", 0.6567, 0.7474, 0.7972], ["Si", 0.9875, 0.7363, 0.9451], ["O", 0.6613, 0.9721, 0.7146], ["O", 0.5603, 0.6455, 0.6587], ["Si", 0.7227, 0.6871, 0.6706], ["O", 0.0083, 0.5207, 0.6124], ["O", 0.2584, 0.6356, 0.7664], ["O", 0.8159, 0.1657, 0.82], ["Nb", 0.535, 0.9967, 0.6886], ["Nb", 0.3173, 0.4494, 0.6928], ["N", 0.7859, 0.8745, 0.8252], ["O", 0.3042, 0.641, 0.9677], ["O", 0.1472, 0.301, 0.7104], ["Si", 0.9403, 0.5674, 0.8625], ["O", 0.988, 0.4393, 0.8657], ["O", 0.3708, 0.2167, 0.9642], ["O", 0.1834, 0.1639, 0.9138], ["O", 0.0703, 0.1505, 0.8099], ["O", 0.5107, 0.0554, 0.6164], ["N", 0.6646, 0.8357, 0.9623], ["Si", 0.4023, 0.3232, 0.6354], ["O", 0.9776, 0.1385, 0.6576], ["O", 0.0267, 0.2958, 0.9115], ["Nb", 0.0494, 0.1606, 0.9379], ["Nb", 0.8139, 0.5312, 0.7924], ["Nb", 0.9098, 0.5394, 0.6445], ["O", 0.4946, 0.4679, 0.6159], ["O", 0.9846, 0.9946, 0.614], ["O", 0.9402, 0.3741, 0.6556], ["O", 0.2061, 0.0884, 0.7148], ["N", 0.1564, 0.3418, 0.9635], ["O", 0.819, 0.1365, 0.965], ["Si", 0.515, 0.2689, 0.9434], ["Si", 0.1813, 0.8723, 0.6525], ["Si", 0.9741, 0.2625, 0.6374], ["N", 0.2185, 0.0126, 0.8733], ["O", 0.6487, 0.312, 0.9656], ["O", 0.0309, 0.0294, 0.9678], ["Si", 0.4605, 0.9808, 0.9296], ["O", 0.9362, 0.0507, 0.73], ["Nb", 0.9073, 0.0607, 0.8336], ["O", 0.2077, 0.2981, 0.8682], ["O", 0.2543, 0.428, 0.799], ["O", 0.1746, 0.2167, 0.7597], ["O", 0.8598, 0.7209, 0.9672], ["O", 0.5884, 0.3996, 0.9206], ["N", 0.6849, 0.5909, 0.804], ["O", 0.6496, 0.1564, 0.665], ["Si", 0.3544, 0.5837, 0.7838], ["O", 0.1911, 0.8495, 0.729], ["O", 0.4722, 0.6928, 0.9212], ["O", 0.121, 0.3284, 0.6167], ["Si", 0.1622, 0.5001, 0.954], ["O", 0.0117, 0.5299, 0.7245], ["O", 0.6998, 0.6683, 0.9192], ["O", 0.3096, 0.3552, 0.6576], ["O", 0.9062, 0.5615, 0.8292], ["O", 0.8554, 0.6481, 0.6163], ["O", 0.1072, 0.9713, 0.6589], ["O", 0.7523, 0.0852, 0.7652], ["Si", 0.1583, 0.1236, 0.8788], ["O", 0.197, 0.8588, 0.6181], ["Si", 0.5889, 0.6794, 0.9416], ["Si", 0.7344, 0.9942, 0.9432], ["O", 0.3025, 0.6082, 0.876], ["O", 0.8389, 0.1759, 0.615], ["O", 0.0638, 0.8485, 0.9192], ["O", 0.3113, 0.1863, 0.6142], ["Si", 0.2855, 0.993, 0.7095], ["Si", 0.5203, 0.7481, 0.6386], ["O", 0.7922, 0.5325, 0.8799], ["O", 0.4683, 0.5667, 0.7636], ["O", 0.0811, 0.7111, 0.8748], ["O", 0.6538, 0.8346, 0.6164], ["Si", 0.7678, 0.9803, 0.7412], ["N", 0.7148, 0.8161, 0.7575], ["O", 0.4565, 0.0632, 0.719], ["O", 0.465, 0.1302, 0.9233], ["O", 0.9924, 0.6708, 0.7757], ["O", 0.7634, 0.5597, 0.6659], ["O", 0.6183, 0.9998, 0.9222], ["O", 0.188, 0.5519, 0.9206], ["O", 0.5135, 0.8577, 0.6613], ["Si", 0.5877, 0.1981, 0.637], ["O", 0.0645, 0.7001, 0.6608], ["O", 0.8308, 0.8473, 0.6587], ["N", 0.3195, 0.943, 0.6765], ["O", 0.5187, 0.542, 0.9644], ["O", 0.373, 0.6734, 0.6188], ["Nb", 0.1357, 0.4173, 0.8822], ["O", 0.8874, 0.5777, 0.93], ["Si", 0.1264, 0.2783, 0.786], ["Si", 0.824, 0.2217, 0.7869], ["Nb", 0.1176, 0.6677, 0.747], ["O", 0.462, 0.9682, 0.9646], ["O", 0.0175, 0.4941, 0.9668], ["Si", 0.9736, 0.9891, 0.6479], ["O", 0.758, 0.3292, 0.7872], ["O", 0.3094, 0.6078, 0.6938], ["O", 0.4615, 0.7038, 0.8068], ["O", 0.4782, 0.4713, 0.7131], ["O", 0.7288, 0.7129, 0.7045], ["O", 0.9959, 0.3107, 0.7789], ["O", 0.1271, 0.7892, 0.9666], ["Nb", 0.6307, 0.6119, 0.7376], ["Si", 0.174, 0.8663, 0.8922], ["N", 0.325, 0.8476, 0.909], ["Si", 0.3374, 0.6945, 0.906], ["Si", 0.7416, 0.5425, 0.912], ["O", 0.8666, 0.014, 0.9237], ["O", 0.4985, 0.2669, 0.6519]]}, "structure_after_r2scan": {"lattice_angstrom": [[9.228, 5.328, 0.0], [-9.228, 5.328, 0.0], [0.0, 0.0, 47.134]], "sites_fractional": [["Si", 0.0033, 0.5045, 0.5786], ["Si", 0.1723, 0.8373, 0.5828], ["Si", 0.9964, 0.9967, 0.5803], ["Si", 0.1567, 0.3316, 0.5822], ["Si", 0.3412, 0.6674, 0.5835], ["Si", 0.3273, 0.1692, 0.5803], ["Si", 0.4995, 0.4933, 0.5817], ["Si", 0.6662, 0.8346, 0.5817], ["Si", 0.5015, 0.0107, 0.5819], ["Si", 0.6743, 0.3343, 0.5807], ["Si", 0.8383, 0.6636, 0.5825], ["Si", 0.8342, 0.1673, 0.5802], ["C", 0.1754, 0.6717, 0.569], ["C", 0.3331, 0.0039, 0.5684], ["C", 0.1609, 0.1671, 0.5677], ["C", 0.3321, 0.4969, 0.5696], ["C", 0.5004, 0.8386, 0.5694], ["C", 0.5028, 0.3308, 0.5681], ["C", 0.6674, 0.6654, 0.57], ["C", 0.8313, 0.9986, 0.5677], ["C", 0.6688, 0.1675, 0.5674], ["C", 0.8341, 0.5, 0.5668], ["C", 0.0028, 0.8322, 0.5687], ["C", 0.9981, 0.3347, 0.5667], ["Si", 0.1694, 0.6683, 0.5285], ["Si", 0.333, 0.0004, 0.5282], ["Si", 0.1652, 0.1669, 0.5279], ["Si", 0.3325, 0.4992, 0.5288], ["Si", 0.4996, 0.8345, 0.5287], ["Si", 0.5008, 0.3327, 0.528], ["Si", 0.667, 0.6662, 0.5288], ["Si", 0.8325, 0.9995, 0.5279], ["Si", 0.6669, 0.1667, 0.5277], ["Si", 0.8327, 0.4997, 0.5275], ["Si", 0.0007, 0.8327, 0.5284], ["Si", 0.9997, 0.3332, 0.5274], ["C", 0.1667, 0.5, 0.5148], ["C", 0.3333, 0.8333, 0.5148], ["C", 0.1667, 1.0, 0.5148], ["C", 0.3333, 0.3333, 0.5148], ["C", 0.5, 0.6667, 0.5148], ["C", 0.5, 0.1667, 0.5148], ["C", 0.6667, 0.5, 0.5148], ["C", 0.8333, 0.8333, 0.5148], ["C", 0.6667, 1.0, 0.5148], ["C", 0.8333, 0.3333, 0.5148], ["C", 0.0, 0.6667, 0.5148], ["C", 0.0, 0.1667, 0.5148], ["Si", 0.1667, 0.5, 0.4746], ["Si", 0.3333, 0.8333, 0.4746], ["Si", 0.1667, 1.0, 0.4746], ["Si", 0.3333, 0.3333, 0.4746], ["Si", 0.5, 0.6667, 0.4746], ["Si", 0.5, 0.1667, 0.4746], ["Si", 0.6667, 0.5, 0.4746], ["Si", 0.8333, 0.8333, 0.4746], ["Si", 0.6667, 1.0, 0.4746], ["Si", 0.8333, 0.3333, 0.4746], ["Si", 0.0, 0.6667, 0.4746], ["Si", 0.0, 0.1667, 0.4746], ["C", 0.1667, 0.6667, 0.4612], ["C", 0.3333, 0.0, 0.4612], ["C", 0.1667, 0.1667, 0.4612], ["C", 0.3333, 0.5, 0.4612], ["C", 0.5, 0.8333, 0.4612], ["C", 0.5, 0.3333, 0.4612], ["C", 0.6667, 0.6667, 0.4612], ["C", 0.8333, 0.0, 0.4612], ["C", 0.6667, 0.1667, 0.4612], ["C", 0.8333, 0.5, 0.4612], ["C", 0.0, 0.8333, 0.4612], ["C", 0.0, 0.3333, 0.4612], ["Si", 0.1667, 0.6667, 0.4211], ["Si", 0.3333, 0.0, 0.4211], ["Si", 0.1667, 0.1667, 0.4211], ["Si", 0.3333, 0.5, 0.4211], ["Si", 0.5, 0.8333, 0.4211], ["Si", 0.5, 0.3333, 0.4211], ["Si", 0.6667, 0.6667, 0.4211], ["Si", 0.8333, 0.0, 0.4211], ["Si", 0.6667, 0.1667, 0.4211], ["Si", 0.8333, 0.5, 0.4211], ["Si", 0.0, 0.8333, 0.4211], ["Si", 0.0, 0.3333, 0.4211], ["C", 1.0, 0.5, 0.4079], ["C", 0.1667, 0.8333, 0.4079], ["C", 0.0, 0.0, 0.4079], ["C", 0.1667, 0.3333, 0.4079], ["C", 0.3333, 0.6667, 0.4079], ["C", 0.3333, 0.1667, 0.4079], ["C", 0.5, 0.5, 0.4079], ["C", 0.6667, 0.8333, 0.4079], ["C", 0.5, 1.0, 0.4079], ["C", 0.6667, 0.3333, 0.4079], ["C", 0.8333, 0.6667, 0.4079], ["C", 0.8333, 0.1667, 0.4079], ["Si", 1.0, 0.5, 0.3677], ["Si", 0.1667, 0.8333, 0.3677], ["Si", 0.0, 0.0, 0.3677], ["Si", 0.1667, 0.3333, 0.3677], ["Si", 0.3333, 0.6667, 0.3677], ["Si", 0.3333, 0.1667, 0.3677], ["Si", 0.5, 0.5, 0.3677], ["Si", 0.6667, 0.8333, 0.3677], ["Si", 0.5, 1.0, 0.3677], ["Si", 0.6667, 0.3333, 0.3677], ["Si", 0.8333, 0.6667, 0.3677], ["Si", 0.8333, 0.1667, 0.3677], ["C", 0.1667, 0.6667, 0.3544], ["C", 0.3333, 0.0, 0.3544], ["C", 0.1667, 0.1667, 0.3544], ["C", 0.3333, 0.5, 0.3544], ["C", 0.5, 0.8333, 0.3544], ["C", 0.5, 0.3333, 0.3544], ["C", 0.6667, 0.6667, 0.3544], ["C", 0.8333, 0.0, 0.3544], ["C", 0.6667, 0.1667, 0.3544], ["C", 0.8333, 0.5, 0.3544], ["C", 0.0, 0.8333, 0.3544], ["C", 0.0, 0.3333, 0.3544], ["H", 0.1667, 0.6667, 0.3317], ["H", 0.3333, 0.0, 0.3317], ["H", 0.1667, 0.1667, 0.3317], ["H", 0.3333, 0.5, 0.3317], ["H", 0.5, 0.8333, 0.3317], ["H", 0.5, 0.3333, 0.3317], ["H", 0.6667, 0.6667, 0.3317], ["H", 0.8333, 0.0, 0.3317], ["H", 0.6667, 0.1667, 0.3317], ["H", 0.8333, 0.5, 0.3317], ["H", 0.0, 0.8333, 0.3317], ["H", 0.0, 0.3333, 0.3317], ["Si", 0.9993, 0.497, 0.0011], ["Si", 0.1589, 0.8256, 0.0002], ["Si", 0.0049, 0.0024, 0.0016], ["Si", 0.1647, 0.3313, 0.0001], ["Si", 0.3288, 0.6627, 0.0017], ["Si", 0.3392, 0.1757, 0.9985], ["Si", 0.5028, 0.5071, 0.9992], ["Si", 0.6661, 0.8322, 0.9991], ["Si", 0.4899, 0.9919, 0.9987], ["Si", 0.6638, 0.3299, 0.9998], ["Si", 0.8368, 0.6751, 0.0005], ["Si", 0.8279, 0.1598, 0.0001], ["C", 0.1646, 0.6647, 0.0148], ["C", 0.3285, 0.9999, 0.0114], ["C", 0.1715, 0.1701, 0.0134], ["C", 0.3332, 0.4981, 0.0135], ["C", 0.498, 0.8312, 0.0128], ["C", 0.5029, 0.339, 0.013], ["C", 0.6678, 0.6688, 0.0133], ["C", 0.8331, 0.9976, 0.0133], ["C", 0.6613, 0.1612, 0.0124], ["C", 0.8323, 0.5007, 0.0116], ["C", 0.0015, 0.8355, 0.0148], ["C", 0.995, 0.328, 0.0136], ["Si", 0.1663, 0.6665, 0.054], ["Si", 0.3321, 0.0001, 0.0526], ["Si", 0.1683, 0.1678, 0.0534], ["Si", 0.3334, 0.4991, 0.0535], ["Si", 0.4997, 0.8331, 0.0532], ["Si", 0.5003, 0.3347, 0.0531], ["Si", 0.6668, 0.6672, 0.0533], ["Si", 0.8329, 0.9991, 0.0534], ["Si", 0.6654, 0.1651, 0.053], ["Si", 0.8329, 0.5001, 0.0529], ["Si", 0.0005, 0.8339, 0.054], ["Si", 0.9988, 0.3318, 0.0535], ["C", 0.1667, 0.5, 0.0667], ["C", 0.3333, 0.8333, 0.0667], ["C", 0.1667, 1.0, 0.0667], ["C", 0.3333, 0.3333, 0.0667], ["C", 0.5, 0.6667, 0.0667], ["C", 0.5, 0.1667, 0.0667], ["C", 0.6667, 0.5, 0.0667], ["C", 0.8333, 0.8333, 0.0667], ["C", 0.6667, 1.0, 0.0667], ["C", 0.8333, 0.3333, 0.0667], ["C", 0.0, 0.6667, 0.0667], ["C", 0.0, 0.1667, 0.0667], ["Si", 0.1667, 0.5, 0.1068], ["Si", 0.3333, 0.8333, 0.1068], ["Si", 0.1667, 1.0, 0.1068], ["Si", 0.3333, 0.3333, 0.1068], ["Si", 0.5, 0.6667, 0.1068], ["Si", 0.5, 0.1667, 0.1068], ["Si", 0.6667, 0.5, 0.1068], ["Si", 0.8333, 0.8333, 0.1068], ["Si", 0.6667, 1.0, 0.1068], ["Si", 0.8333, 0.3333, 0.1068], ["Si", 0.0, 0.6667, 0.1068], ["Si", 0.0, 0.1667, 0.1068], ["C", 0.1667, 0.6667, 0.1202], ["C", 0.3333, 0.0, 0.1202], ["C", 0.1667, 0.1667, 0.1202], ["C", 0.3333, 0.5, 0.1202], ["C", 0.5, 0.8333, 0.1202], ["C", 0.5, 0.3333, 0.1202], ["C", 0.6667, 0.6667, 0.1202], ["C", 0.8333, 0.0, 0.1202], ["C", 0.6667, 0.1667, 0.1202], ["C", 0.8333, 0.5, 0.1202], ["C", 0.0, 0.8333, 0.1202], ["C", 0.0, 0.3333, 0.1202], ["Si", 0.1667, 0.6667, 0.1603], ["Si", 0.3333, 0.0, 0.1603], ["Si", 0.1667, 0.1667, 0.1603], ["Si", 0.3333, 0.5, 0.1603], ["Si", 0.5, 0.8333, 0.1603], ["Si", 0.5, 0.3333, 0.1603], ["Si", 0.6667, 0.6667, 0.1603], ["Si", 0.8333, 0.0, 0.1603], ["Si", 0.6667, 0.1667, 0.1603], ["Si", 0.8333, 0.5, 0.1603], ["Si", 0.0, 0.8333, 0.1603], ["Si", 0.0, 0.3333, 0.1603], ["C", 1.0, 0.5, 0.1735], ["C", 0.1667, 0.8333, 0.1735], ["C", 0.0, 0.0, 0.1735], ["C", 0.1667, 0.3333, 0.1735], ["C", 0.3333, 0.6667, 0.1735], ["C", 0.3333, 0.1667, 0.1735], ["C", 0.5, 0.5, 0.1735], ["C", 0.6667, 0.8333, 0.1735], ["C", 0.5, 1.0, 0.1735], ["C", 0.6667, 0.3333, 0.1735], ["C", 0.8333, 0.6667, 0.1735], ["C", 0.8333, 0.1667, 0.1735], ["Si", 1.0, 0.5, 0.2137], ["Si", 0.1667, 0.8333, 0.2137], ["Si", 0.0, 0.0, 0.2137], ["Si", 0.1667, 0.3333, 0.2137], ["Si", 0.3333, 0.6667, 0.2137], ["Si", 0.3333, 0.1667, 0.2137], ["Si", 0.5, 0.5, 0.2137], ["Si", 0.6667, 0.8333, 0.2137], ["Si", 0.5, 1.0, 0.2137], ["Si", 0.6667, 0.3333, 0.2137], ["Si", 0.8333, 0.6667, 0.2137], ["Si", 0.8333, 0.1667, 0.2137], ["C", 0.1667, 0.6667, 0.2271], ["C", 0.3333, 0.0, 0.2271], ["C", 0.1667, 0.1667, 0.2271], ["C", 0.3333, 0.5, 0.2271], ["C", 0.5, 0.8333, 0.2271], ["C", 0.5, 0.3333, 0.2271], ["C", 0.6667, 0.6667, 0.2271], ["C", 0.8333, 0.0, 0.2271], ["C", 0.6667, 0.1667, 0.2271], ["C", 0.8333, 0.5, 0.2271], ["C", 0.0, 0.8333, 0.2271], ["C", 0.0, 0.3333, 0.2271], ["H", 0.1667, 0.6667, 0.2498], ["H", 0.3333, 0.0, 0.2498], ["H", 0.1667, 0.1667, 0.2498], ["H", 0.3333, 0.5, 0.2498], ["H", 0.5, 0.8333, 0.2498], ["H", 0.5, 0.3333, 0.2498], ["H", 0.6667, 0.6667, 0.2498], ["H", 0.8333, 0.0, 0.2498], ["H", 0.6667, 0.1667, 0.2498], ["H", 0.8333, 0.5, 0.2498], ["H", 0.0, 0.8333, 0.2498], ["H", 0.0, 0.3333, 0.2498], ["O", 0.9761, 0.0347, 0.8725], ["O", 0.6964, 0.3306, 0.6166], ["O", 0.7451, 0.5001, 0.7474], ["Si", 0.1009, 0.1092, 0.7306], ["Nb", 0.6514, 0.7179, 0.7971], ["Si", 0.9859, 0.7311, 0.9447], ["O", 0.6601, 0.9541, 0.7139], ["O", 0.5638, 0.6421, 0.6585], ["Si", 0.7224, 0.6812, 0.6717], ["O", 0.0091, 0.5196, 0.6125], ["O", 0.2441, 0.5711, 0.7667], ["O", 0.8061, 0.1286, 0.8206], ["Nb", 0.5326, 0.9834, 0.6887], ["Nb", 0.3161, 0.4223, 0.6972], ["N", 0.7779, 0.8392, 0.8262], ["O", 0.3028, 0.6371, 0.9674], ["O", 0.1558, 0.2613, 0.7142], ["Si", 0.9382, 0.5622, 0.8612], ["O", 0.9832, 0.4324, 0.8657], ["O", 0.3694, 0.2135, 0.9639], ["O", 0.1841, 0.1587, 0.9137], ["O", 0.0593, 0.1054, 0.8138], ["O", 0.5081, 0.0523, 0.6163], ["N", 0.663, 0.8312, 0.962], ["Si", 0.3998, 0.3212, 0.6361], ["O", 0.9774, 0.1337, 0.6573], ["O", 0.0221, 0.2871, 0.9113], ["Nb", 0.0496, 0.1563, 0.9377], ["Nb", 0.8255, 0.5073, 0.789], ["Nb", 0.9077, 0.5337, 0.6444], ["O", 0.491, 0.4643, 0.6161], ["O", 0.9785, 0.9855, 0.6141], ["O", 0.9407, 0.3699, 0.6553], ["O", 0.1833, 0.0293, 0.7175], ["N", 0.1547, 0.3381, 0.9633], ["O", 0.8144, 0.1327, 0.965], ["Si", 0.5136, 0.2643, 0.9431], ["Si", 0.1809, 0.8668, 0.6517], ["Si", 0.9738, 0.2577, 0.6371], ["N", 0.2221, 0.0082, 0.8731], ["O", 0.6468, 0.3085, 0.9653], ["O", 0.0305, 0.0244, 0.9674], ["Si", 0.458, 0.9746, 0.9294], ["O", 0.925, 0.0162, 0.7306], ["Nb", 0.8934, 0.0246, 0.8365], ["O", 0.1924, 0.2822, 0.8674], ["O", 0.2567, 0.3746, 0.7999], ["O", 0.1585, 0.1532, 0.763], ["O", 0.8576, 0.715, 0.9667], ["O", 0.5879, 0.3934, 0.9198], ["N", 0.6882, 0.5657, 0.7969], ["O", 0.644, 0.1472, 0.6653], ["Si", 0.3484, 0.5284, 0.7834], ["O", 0.1815, 0.7873, 0.7234], ["O", 0.4695, 0.6845, 0.9207], ["O", 0.1206, 0.3246, 0.6166], ["Si", 0.1608, 0.4958, 0.9539], ["O", 0.9973, 0.4639, 0.7243], ["O", 0.6972, 0.6624, 0.9187], ["O", 0.3098, 0.3559, 0.6589], ["O", 0.905, 0.5531, 0.8277], ["O", 0.8551, 0.6447, 0.6162], ["O", 0.1114, 0.9701, 0.658], ["O", 0.7438, 0.0564, 0.7654], ["Si", 0.1533, 0.1123, 0.879], ["O", 0.197, 0.8544, 0.6174], ["Si", 0.5876, 0.6745, 0.9415], ["Si", 0.7322, 0.9906, 0.9432], ["O", 0.2984, 0.5985, 0.8756], ["O", 0.8386, 0.1723, 0.6148], ["O", 0.0615, 0.841, 0.9184], ["O", 0.3093, 0.1861, 0.6144], ["Si", 0.2732, 0.948, 0.7097], ["Si", 0.5211, 0.7412, 0.6383], ["O", 0.7914, 0.5298, 0.879], ["O", 0.4583, 0.5147, 0.7618], ["O", 0.0797, 0.7061, 0.8734], ["O", 0.655, 0.8327, 0.6164], ["Si", 0.7566, 0.9517, 0.7411], ["N", 0.6977, 0.7864, 0.7575], ["O", 0.4421, 0.0227, 0.7208], ["O", 0.4633, 0.1244, 0.9232], ["O", 0.0068, 0.6296, 0.7723], ["O", 0.7627, 0.554, 0.6657], ["O", 0.6159, 0.9937, 0.9218], ["O", 0.1851, 0.5434, 0.9203], ["O", 0.5076, 0.8449, 0.6614], ["Si", 0.5843, 0.1925, 0.6375], ["O", 0.0626, 0.6962, 0.6604], ["O", 0.8345, 0.8426, 0.6606], ["N", 0.3201, 0.9333, 0.6754], ["O", 0.5175, 0.5375, 0.9642], ["O", 0.3744, 0.6681, 0.6183], ["Nb", 0.1296, 0.4084, 0.882], ["O", 0.886, 0.5728, 0.9293], ["Si", 0.1204, 0.2268, 0.7887], ["Si", 0.823, 0.1885, 0.7877], ["Nb", 0.1221, 0.6101, 0.7426], ["O", 0.4606, 0.964, 0.9644], ["O", 0.0173, 0.4928, 0.9665], ["Si", 0.9737, 0.9837, 0.6481], ["O", 0.7688, 0.3057, 0.7873], ["O", 0.2994, 0.5758, 0.7041], ["O", 0.4518, 0.6529, 0.8061], ["O", 0.4883, 0.4451, 0.7117], ["O", 0.7217, 0.6955, 0.7059], ["O", 0.9956, 0.2661, 0.7807], ["O", 0.1254, 0.7867, 0.9663], ["Nb", 0.6349, 0.5808, 0.7389], ["Si", 0.1733, 0.8596, 0.8916], ["N", 0.3231, 0.84, 0.9086], ["Si", 0.3345, 0.6861, 0.9056], ["Si", 0.7404, 0.5378, 0.9113], ["O", 0.8654, 0.0115, 0.9239], ["O", 0.4954, 0.2623, 0.652]]}, "definitions": "The barrier for holes is the channel's valence edge less the insulator's, and that for electrons is the insulator's conduction edge less the channel's. By our own rule, the glass's valence edge passes over one filled level for every 20 anions, which in oxides usually puts it 0.2 to 0.7 eV under the highest, and with nitrogen can put it further. Its conduction edge passes over up to as many empty levels that are spread over fewer than ten atoms.", "run_times": ["r²SCAN and HSE06 on the channel's crystal (8 atoms): 8 s on 16 vCPUs (Intel Xeon).", "melt, quench and vibrations of the glass with PET-MAD, 6 runs (110 atoms): 2,064 to 2,409 s each on 4 vCPUs (AMD EPYC).", "r²SCAN relaxation of the glass in the DFT code, 6 runs (110 atoms): 165 to 883 s each on 16 vCPUs (AMD EPYC, Intel Xeon).", "levels of the glass in the DFT code, once with HSE06 and twice with dielectric-dependent PBE0, 6 runs (110 atoms): 174 to 503 s each on 16 vCPUs (AMD EPYC, Intel Xeon).", "melt and quench of the insulator on the channel with PET-MAD, 10 runs (283 atoms): 642 to 3,056 s each on 16 vCPUs (AMD EPYC, Intel Xeon).", "r²SCAN relaxation of the stack in the DFT code, 10 runs (379 atoms): 185 to 253 s each on 16 vCPUs (AMD EPYC)."]}